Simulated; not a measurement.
{"formula": "Y3Pd4Sn4", "space_group": "Immm", "property": "optical response and colour of a metal", "method": {"name": "r²SCAN", "program": "dft", "known_error": "In our tests on 21 metals, its reflectance near 633 nm missed the measured one by 4 percentage points in the median, but by 19 to 28 in copper, TiN and AuAl₂, and in an earlier test by 38 in VN."}, "notes": ["The spectrum is that of independent particles, without local fields or spin–orbit coupling. The free electrons' damping isn't calculated, but taken as 0.1 eV. The transitions between bands are smeared by 0.1 eV, and their lifetimes, which would smooth peaks and dips, are left out.", "A reflectance is a flat surface's at normal incidence, and the colour is that of its mirror reflection in daylight. They and ε are means over polarisations. The film is free-standing and has that mean ε, and the sunlight is AM1.5G. The sphere is far smaller than the wavelength, and a value for a range is a mean over photon energy.", "The lowest plasmon is taken as the first energy at which ε₁ rises through zero with an ε₂ under 2, or under 5 if that zero is sharp. The strongest peak of energy loss can lie far higher. Over 8 eV ε₁ often grazes zero, so the plasmon can be many eV wide, and another zero could have counted. Its energy hasn't been tested against measurement."], "caution": "The crystal's structure or ground state is in some doubt; see the notes after the results.", "structure": {"cell": {"a": 3.69, "b": 4.682, "c": 27.806}, "sites": [["Y", "2a", 0, 0, 0], ["Y", "4j", 0.5, 0, 0.3538], ["Pd", "4i", 0, 0, 0.2624], ["Pd", "4j", 0.5, 0, 0.0949], ["Sn", "4i", 0, 0, 0.4485], ["Sn", "4j", 0.5, 0, 0.1906]], "relaxed_in": "r²SCAN", "starting_structure": "a guess, made by putting other elements into a known structure and scaling its cell"}, "values": {"unscreened_plasma_energy_of_free_electrons_eV": 3.66, "least_unscreened_plasma_energy_over_polarisations_eV": 1.99, "polarisation_of_plasmon_and_onset": "along a", "lowest_plasmon_eV": 12.58, "interband_onset_eV": null, "reflectance_percent": {"450 nm": 41, "550 nm": 49, "633 nm": 52, "650 nm": 53}, "permittivity_at_633_nm": {"ε1": -1.5, "ε2": 15}, "interband_ε2": {"0.5 eV": 43, "0.75 eV": 35, "1 eV": 34, "1.25 eV": 23, "1.5 eV": 20, "2 eV": 15, "3 eV": 11, "5 eV": 8.4}, "plasmonic_quality_−ε1/ε2_at_633_nm": 0.1, "colour_CIELAB": {"L*": 76, "a*": 0, "b*": 9, "C*": 9}, "sunlight_absorbed_by_an_opaque_piece_percent": 45, "daylight_through_a_10_nm_film_percent": 33, "width_of_hyperbolic_range_eV": 0.0, "absorption_of_a_small_sphere_in_water_um2_per_um3": {"400 to 700 nm": 20, "700 to 1350 nm": 6.3}, "mean_interband_ε2_from_800_to_2500_nm": 30}, "ground_state": {"method": "r²SCAN", "program": "dft", "energy_above_hull_meV_per_atom": 81, "magnetic_order": "none"}, "notes_on_the_results": {"notes": ["The free electrons' plasma energy is 3.66 eV (4.9 along a, 3.4 along b and 2.0 along c). The plasmon is given for light polarised along a, where the crystal conducts best. That polarisation's ε₁ first rises through zero at 3.08 eV, but with an ε₂ of 8.3 that is too damped to count as a plasmon. The lowest zero that is sharp, or has little loss, is the plasmon at 12.58 eV.", "For light polarised along a, the ε₂ of the transitions between bands is already over 1 at 0.3 eV, the lowest energy that is looked at, so no onset is given. A clear window, in which it stays under 1 just above the plasmon, is looked for only where the plasmon lies under 5 eV.", "At 633 nm, by axis, ε is −4.5 + 16i along a, 5.9 + 14i along b and −5.7 + 16i along c. Depending on the polarisation, it reflects 56% along a, 43% along b and 58% along c, a contrast of 16 points by the unrounded values.", "The absorption of a small sphere of it in water has no strong, clear peak between 0.5 and 5 eV, but rises to 60 μm² per μm³ by 5 eV. The sphere's plasmon needs ε₁ near −3.5 and a small ε₂.", "From 1.27 eV to 3.07 eV, ε₁ is negative for one polarisation and positive for another, and that is the widest of several such stretches. But to count as hyperbolic it has to be larger in size than ε₂ in both, and no such range is 0.05 eV wide. Within that stretch it comes nearest at 1.68 eV, where ε is −7.3 + 17i along a, 6.9 + 16i along b and −5.2 + 22i along c.", "The remaining notes are on the crystal's structure and ground state.", "The crystal's relaxation moved far from the starting structure."]}, "run_times": {"this_property": ["r²SCAN single point with independent-particle optics (11 atoms, 288 k-points, 188 bands, k·p interpolation between the k-points): 3.8 min on 4 vCPUs (AMD EPYC)."]}}